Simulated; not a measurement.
{"step": "SiI3* → SiI2* + I*", "face": "Mo(321)", "about": "Part of a network of reactions for the thermal atomic layer deposition of Mo on itself. The slab was cut from the crystal at rev-vdW-DF2's lattice (a = 3.149 Å), and is 8.2 Å thick, with its lowest 45% of atoms held. It has narrow (110) terraces, between close-packed steps. In rev-vdW-DF2's tests of this slab with Cl, CO and an adatom, a finer k-mesh than the energies' moved an energy of adsorption by up to 0.02 eV (0.9%), a wider cell (where the site was the same) by 0.010 eV (0.5%), and more held layers by 0.007 eV (0.4%), where the percentages are of those energies' mean size.", "method": "Plane-wave PAW DFT in our DFT code. rev-vdW-DF2 made the structures and vibrations, from starts that learned potentials proposed, and r²SCAN+rVV10, optB88-vdW and RPBE are single points on those structures. optB88-vdW is close kin to rev-vdW-DF2, so their agreement shows little, and RPBE has no dispersion, so it binds large fragments too weakly. A star marks what is adsorbed. Each fragment is alone in its cell on a clean face, where a film that grows is crowded and rough. Energies are electronic, with no zero-point energy unless they say so. The slab is Mo66, with its lowest 30 atoms held, in a cell of 1.11 nm² by 25 Å, with a dipole correction. Its k-mesh is 2×2 shifted for structures and 3×3 for energies, which are extrapolated from a Gaussian smearing of 0.2 eV. Each energy had a search for lower electronic states. rev-vdW-DF2's also tested for a magnet, and the other methods have spin only where it found one. Wavenumbers are with the slab held still, so by the reduced mass the stretch of a bond to one of its atoms is too low, by up to about half where that atom is much the lighter. Reactants and products are each at their lowest found, and apart, from runs that aren't among those timed here. Atoms count as bonded within 1.22 times the sum of their covalent radii plus 0.1 Å, and hollows of different stacking aren't told apart.", "search": "The learned potential PET-MAD began 18 scans and 40 guesses with the bonds half made, and refined the lowest, which it also tried at 24 other places. Another learned potential climbed from 32 copies of the lowest tops. DFT tried 3 of the lowest paths, and a lower one may exist. Moves between sites and conformers are taken to be faster than the step. One calculator jumped between all these structures, which is the likely cause of any warning on its trajectory's energy.", "known_errors": ["Against 15 barriers of small molecules on Ru, Rh, Ir and NiAl, derived from measurements (three are those of functionals that match molecular beams, one of them RPBE), the mean absolute error was 0.41 eV (46% of the mean size) in rev-vdW-DF2, 0.50 (55%) in r²SCAN+rVV10, 0.35 (39%) in optB88-vdW and 0.16 (18%) in RPBE. On average rev-vdW-DF2 put the 7 from the gas 0.56 eV (77%) too low, the 5 splittings on the surface 0.29 eV (31%) too low and the 3 recombinations 0.28 eV (22%) too high. In rev-vdW-DF2, 29 differences between them of over 0.2 eV (0.87 on average) were 58% off, and 86% had the right sign. So rev-vdW-DF2 missed our pass mark (0.2 eV and 25%, with differences under 50% off and 85% right in sign). RPBE met it. Trends between faces are barely tested. No measured case had a halogen, a precursor or a large ligand, or was on Mo or a silicide.", "A random 162 steps were searched again on PET-MAD alone, about three times as hard and from another seed. In rev-vdW-DF2 its top was over 0.1 eV lower (about 14% of a typical barrier) in 24, and that much higher in 11. Only 10 of the lower ones were converged saddles that lead to the products, and those were at most 0.5 eV lower.", "As a test of the program alone, VASP made r²SCAN+rVV10 single points on the same structures for 1099 steps of smaller fragments without spin. Its barriers differed from our DFT code's by a mean 0.004 eV (0.6% of their mean size), and by at most 0.03."], "outcome": "The top is a saddle that was converged on DFT's forces, with a negative curvature along its mode. DFT relaxations from its two sides gave the structures before and after it. Those could stop at 0.05 eV/Å, so either may be a shelf and no true minimum.", "top_above_the_reactants_eV": {"rev-vdW-DF2": 0.02, "r²SCAN+rVV10": 0.02, "optB88-vdW": 0.03, "RPBE": 0.04, "range": "0.02 eV, of values near zero (0.01 eV without RPBE)"}, "rates": {"about": "By transition-state theory, at kT/h over the highest in free energy of the top and the two sides, with no tunnelling, diffusion or count of equivalent paths. Where two fragments meet, a constant is per site, and is to be multiplied by both coverages. The adsorbate's atoms vibrate harmonically on a rigid slab, with imaginary modes and those under 50 cm⁻¹ raised to that, which understates the entropy of what is loosely bound.", "°C": [200, 300, 400], "forward": {"rev-vdW-DF2_zero_point_change_to_the_top_eV": 0.0, "rev-vdW-DF2_prefactor_over_the_top_at_300_°C_per_s": "1.7e+12", "log10_rate_constant_per_s": {"rev-vdW-DF2": [12.1, 12.1, 12.1], "r²SCAN+rVV10": [12.1, 12.1, 12.1], "optB88-vdW": [11.9, 12.0, 12.0], "RPBE": [11.9, 11.9, 12.0], "range": [0.2, 0.2, 0.1], "range_without_RPBE": [0.2, 0.1, 0.1]}}}, "in_rev-vdW-DF2": {"apart": {"SiI3*": "I to 3 Mo (×2); I to 2 Mo", "I*": "I to 3 Mo"}, "along_the_path": {"before": {"eV_against_the_top_on_the_structures_mesh": -0.01, "parting_I1–Si2_Å": 2.82, "bonded": "I to 3 Mo; I to 2 Mo (×2)"}, "top": {"eV_against_the_top_on_the_structures_mesh": 0.0, "parting_I1–Si2_Å": 2.9, "bonded": "I to 3 Mo (×2); I to 2 Mo"}, "after": {"eV_against_the_top_on_the_structures_mesh": -4.79, "parting_I1–Si2_Å": 5.36, "bonded": "I to 3 Mo (×3); Si to 6 Mo"}}, "at_the_top": {"bonds_to_the_slab_Å": {"I1–Mo(s)": [2.89, 2.94, 2.98], "I3–Mo(s)": [2.85, 3.0, 3.38], "I4–Mo(s)": [2.83, 2.86]}, "own_bonds_Å": {"I1–Si2": 2.9, "Si2–I3": 2.73, "Si2–I4": 2.83}, "bader_charge_e": -0.8, "bader_charges_e": {"I1": -0.4, "Si2": 0.41, "I3": -0.4, "I4": -0.4}, "work_function_eV": {"clean": 4.45, "with_it": 4.07}, "d_band_centre_of_the_bonded_atoms_when_clean_eV": -0.17, "largest_move_of_a_slab_atom_Å": 0.09, "wavenumbers_cm-1": "35i 27 37 44 60 62 92 97 101 127 147 188", "structure_Å": "I1 0.00 0.00 1.86; Si2 0.78 -2.43 3.22; I3 3.24 -2.71 2.09; I4 -0.62 -4.76 2.42; Mo(s) -1.15 0.73 -0.75; Mo(s) 0.85 -1.20 -0.73; Mo(s) 1.84 1.22 0.00; Mo(s) 2.85 -3.04 -0.71; Mo(s) 3.84 -0.62 0.03; Mo(s) 5.88 -2.54 -0.01; Mo(s) -0.07 -6.27 0.06; Mo(s) -2.13 -4.36 0.05"}}, "notes": ["SiI2* has no energy, as it relaxed to 2 I* + Si*.", "Past the top further bonds part, to give 3 I* + Si*, so the path doesn't end at the equation's products, and any backward rate follows only from detailed balance."], "run_times": ["a search for a fragment's poses with the learned potential PET-MAD (70 atoms): 469 s on 16 vCPUs (AMD EPYC).", "a search for a step's saddles with the learned potential PET-MAD (70 atoms): 887 s on 16 vCPUs (Intel Xeon).", "rev-vdW-DF2 search for a saddle and its ends in our DFT code, with the learned potential PET-MAD choosing the steps (70 atoms): 976 s on 16 vCPUs (Intel Xeon).", "rev-vdW-DF2 relaxation of a slab in our DFT code (66 atoms): 29 s on 16 vCPUs (AMD EPYC).", "rev-vdW-DF2 single point on a slab in our DFT code, with a search for lower electronic states, 3 runs (66 to 70 atoms): 16 to 314 s each on 16 vCPUs (AMD EPYC).", "r²SCAN+rVV10 single point on a slab in our DFT code, with a search for lower electronic states, 2 runs (66 to 70 atoms): 117 to 135 s each on 16 vCPUs (AMD EPYC).", "optB88-vdW single point on a slab in our DFT code, with a search for lower electronic states, 2 runs (66 to 70 atoms): 36 to 55 s each on 16 vCPUs (AMD EPYC).", "RPBE single point on a slab in our DFT code, with a search for lower electronic states, 2 runs (66 to 70 atoms): 34 to 158 s each on 16 vCPUs (AMD EPYC, Intel Xeon).", "searches for saddles and their ends with a learned potential, and not DFT (70 atoms): 19 s on one shared H100.", "rev-vdW-DF2 force constants of an adsorbate by finite differences in our DFT code (70 atoms): 302 s on 16 vCPUs (AMD EPYC)."]}